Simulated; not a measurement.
{"formula": "Sr8Y", "space_group": "I4/mmm", "property": "relaxed structure and formation energy", "method": {"name": "r²SCAN", "program": "dft", "known_error": "On alloys and other crystals with few anions or none in our tests, it missed measured formation enthalpies by 0.05 eV per atom and volumes by 1.5% on average. Its competing phases and elements may have used any of our builds. Put on one zero, their energies agreed within 0.13 meV per atom in nine of ten, but about one magnetic run in fifty ended in another state."}, "notes": ["A learned potential took the relaxation's first steps, and DFT finished it. No distortion of lower symmetry was looked for, except any that an order of spins or orbitals brings, so the crystal may be unstable against one.", "The hull is built from a list of measured and predicted phases of these elements, in the same method. Most of those were relaxed by a learned potential and then loosely by DFT, which in a few left the potential's cell as it was.", "In our tests the cohesive energies of 22 transition metals missed by 0.4 eV per atom on average, and a compound carries its elements' errors in proportion.", "The states at the Fermi level are averaged over about 0.1 eV.", "A label such as Sr1 counts that element's sites, in the structure's order.", "Our list of phases has no other structure of this formula, so none was compared.", "r²SCAN can give a metal moments that are too large, or that the real one lacks, and can choose the wrong order."], "caution": "Some of these results are doubtful; see the notes after them.", "values": {"formation_energy_eV_per_atom": 0.087, "energy_above_hull_meV_per_atom": 87, "cohesive_energy_eV_per_atom": 1.97, "band_gap_eV": 0.0, "states_at_fermi_level_per_eV_per_atom": 0.9, "unenhanced_sommerfeld_coefficient_mJ_per_K2_per_mol_of_atoms": 2.13, "density_g_per_cm3": 2.75, "volume_Å3_per_atom": 52.91, "magnetic_order": "ferromagnetic", "kind_of_order_is_decided_in_this_method": false, "net_moment_μB_per_formula_unit": 0.56, "dimensions_of_bonding": 3, "is_polar": false, "nearest_neighbours_Å": {"Sr–Sr": 3.93, "Sr–Y": 4.0}, "neighbours": {"Sr1": "10 Sr (2 at 3.93, 6 at 4.21 and 2 at 4.45 Å) and 2 Y at 4.18 Å [cuboctahedron]", "Sr2": "1 Y at 4.00 Å and 11 Sr (6 at 4.21, 1 at 4.34 and 4 at 4.38 Å) [cuboctahedron]", "Y": "12 Sr (4 at 4.00 and 8 at 4.18 Å) [cuboctahedron]"}, "lowest_mixture_of_other_formulas": [{"formula": "Sr", "share_of_atoms": 0.889}, {"formula": "Y", "share_of_atoms": 0.111}], "energy_above_that_mixture_meV_per_atom": 87}, "structure": {"cell": {"a": 12.349, "c": 6.245}, "sites": [["Sr", "8h", 0.3408, 0.3408, 0], ["Sr", "8i", 0.3242, 0, 0], ["Y", "2a", 0, 0, 0]], "relaxed_in": "r²SCAN", "before_relaxation": {"source": "a guess, made by putting other elements into a known structure and scaling its cell", "space_group": "I4/mmm", "cell": {"a": 12.376, "c": 5.904}, "sites": [["Sr", "8h", 0.3363, 0.3363, 0], ["Sr", "8i", 0.3297, 0, 0], ["Y", "2a", 0, 0, 0]]}}, "notes_on_the_results": {"notes": ["The formation energy is relative to fcc Sr (ferromagnetic in r²SCAN, unlike the real metal; the moments lower that metal by about 8 meV per Sr atom) and hcp Y (ferromagnetic in r²SCAN, unlike the real metal; the moments lower that metal by about 40 meV per Y atom).", "The magnetic order is undecided, since the lowest states are too close to rank with confidence."]}, "run_times": {"relaxation_and_ground_state": ["The learned potential PET-MAD, first guess at the structure, which DFT may not use (9 atoms): 11 s on 4 vCPUs (AMD EPYC).", "r²SCAN single point, 5 runs (9 atoms): from 11 s (81 k-points, light settings) to 51 s (24 k-points, spin-polarised) on 4 vCPUs (AMD EPYC), summing to 2.7 min.", "r²SCAN single point, 3 runs (18 atoms, 48 k-points, spin-polarised, light settings): 16 to 49 s each on 16 vCPUs (AMD EPYC), summing to 83 s.", "r²SCAN relaxation, 4 runs (spin-polarised): from 25 s (9 atoms, 180 k-points, 2 steps) to 62 s (18 atoms, 54 k-points, 6 steps) on 16 vCPUs (AMD EPYC), summing to 2.8 min.", "r²SCAN relaxation, 2 runs (18 atoms, spin-polarised): 9.9 min (90 k-points, 3 steps) and 12 min (54 k-points, 7 steps) on 16 vCPUs (AMD EPYC).", "r²SCAN single point (18 atoms, 90 k-points, spin-polarised): 3.6 min on 16 vCPUs (AMD EPYC).", "r²SCAN single point with band energies (9 atoms, 180 k-points, bands at 82 k-points, spin-polarised): 53 s on 16 vCPUs (AMD EPYC).", "Together these used 8.4 vCPU-hours."]}}